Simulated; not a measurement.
{"formula": "Ag2PdAuCl8", "space_group": "P-1", "property": "band gap", "method": {"name": "HSE06, without phonons or spin–orbit coupling", "program": "dft", "known_error": "In our tests HSE06 and r²SCAN disagreed on which magnets are half-metals, as on Co₂MnSi and Co₂FeSi, and we have no test of one spin's gap against measurement."}, "notes": ["HSE06 exaggerates a metal's splitting of the spins, and can make a half-metal of one that really has no such gap, or no moments.", "The calculation keeps the crystal's symmetry, so it could miss a gap that needs orbitals or charges to order, or atoms to pair.", "Spin–orbit coupling, which is left out, can open a gap in a partly filled 4d or 5d shell.", "The remaining notes are on the crystal's structure and ground state.", "Without a U, r²SCAN+rVV10 can turn an insulating oxide or halide with moments into a metal.", "r²SCAN+rVV10 can give a metal moments that are too large, or that the real one lacks, and can choose the wrong order."], "caution": "The crystal's structure or ground state is in some doubt; see the notes after the results.", "structure": {"cell": {"a": 3.921, "b": 7.149, "c": 10.172, "alpha": 98.21, "beta": 90.3, "gamma": 95.27}, "sites": [["Ag", "2i", 0.4923, 0.751, 0.2379], ["Pd", "1a", 0, 0, 0], ["Au", "1g", 0, 0.5, 0.5], ["Cl", "2i", 0.1067, 0.0134, 0.2238], ["Cl", "2i", 0.1258, 0.5202, 0.7244], ["Cl", "2i", 0.3233, 0.285, 1.0019], ["Cl", "2i", 0.3426, 0.7785, 0.4927]], "relaxed_in": "r²SCAN+rVV10", "starting_structure": "a calculated one from the Alexandria database"}, "values": {"band_gap_eV": 0.0, "gap_of_one_spin_eV": 1.33, "sizes_of_the_largest_moments_within_atomic_spheres_μB": {"Ag": 0.17}}, "ground_state": {"method": "r²SCAN+rVV10", "program": "dft", "energy_above_hull_meV_per_atom": 33, "band_gap_eV": 0.0, "band_gap_with_spin_orbit_eV": 0.0, "magnetic_order": "ferromagnetic", "kind_of_order_is_decided_in_this_method": false}, "notes_on_the_results": {"notes": ["It is a half-metal in HSE06: the majority spin has a gap of 1.33 eV, with the Fermi level about 0.4 eV above the gap's lower edge.", "In r²SCAN+rVV10 it isn't a half-metal.", "The remaining notes are on the crystal's structure and ground state.", "The crystal's relaxation moved far from the starting structure.", "The magnetic order is undecided, since the lowest states are too close to rank with confidence."]}, "run_times": {"this_property": ["HSE06 single point with band energies (12 atoms, 56 k-points, bands at 11 k-points, spin-polarised): 1.9 min on 16 vCPUs (Intel Xeon).", "PBEsol+U single point (12 atoms, 12 k-points, spin-polarised): 13 s on 4 vCPUs (Intel Xeon).", "HSE06 single point (12 atoms, 56 k-points, spin-polarised): 57 s on 16 vCPUs (Intel Xeon).", "Together these used 47 vCPU-minutes."]}}